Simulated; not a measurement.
{"formula": "MgCdTeSe", "space_group": "R3m", "property": "point defect", "of": {"defect": "Nd on Cd's site"}, "method": {"name": "HSE06 supercell at one k-point, with the atoms held where r²SCAN+rVV10 left them after a search in PBEsol, and corrected for its size, with the 4f electrons of Nd held in the core, as many as Nd³⁺ has", "program": "VASP 6.6.1, with our DFT code for the band gap and the permittivities, and pydefect 0.10.1 for the correction", "known_error": "This sort of defect wasn't checked systematically, but donors' levels deeper than 0.1 eV were 0.3 eV from measured ones on average, and anion vacancies' 0.5 eV; any level at which the 4f shell of Nd gains or loses an electron is missing, and so is any charge that needs one."}, "notes": ["Charges from +1 to −3 were calculated, in a supercell of 48 atoms whose images lie 11.7 Å apart. There, at one mean-value k-point, away from Γ, VASP relaxed 20 defect structures with PBEsol, and then, with r²SCAN+rVV10, the best at each charge that the defect held. A relaxation stops, often at its first step in the second functional, once it is predicted to gain under 4 meV more in the first or 8 meV in the second, and that gain is counted. One that runs out of steps may have up to 50 meV left. The size correction (after Kumagai and Oba) uses a static permittivity of 8.5.", "Only the nearest neighbours are listed, so longer bonds may be left out.", "A shallow level's depth isn't the hybrid's own, since the model takes its mass and permittivity from the study in r²SCAN.", "The remaining notes are on the crystal's structure and ground state.", "The gap in r²SCAN+rVV10 is typically 20 to 30% too narrow, by our tests.", "With spin–orbit coupling a gap in r²SCAN+rVV10 is usually too narrow, so it needn't be nearer the real one than the gap without."], "caution": "Some of these results are doubtful; see the notes after them.", "values": {"host_band_gap_eV": 1.83, "stable_charges": [1, 0], "transition_levels": [{"charges": "+1/0", "above_valence_band_eV": 1.8, "below_conduction_band_eV": 0.03, "kind": "shallow donor"}]}, "structure": {"cell": {"a": 4.409, "c": 21.656}, "sites": [["Mg", "3a", 0, 0, 0], ["Cd", "3a", 0, 0, 0.4864], ["Te", "3a", 0, 0, 0.8709], ["Se", "3a", 0, 0, 0.364]], "relaxed_in": "r²SCAN+rVV10", "starting_structure": "a calculated one from the Alexandria database"}, "ground_state": {"method": "r²SCAN+rVV10", "program": "our DFT code", "energy_above_hull_meV_per_atom": 72, "magnetic_order": "none"}, "notes_on_the_results": {"notes": ["VASP then ran HSE06 on three of the defect's structures and on the perfect cell, with the atoms held. Those are the states that were stable in r²SCAN or might become so, and the hybrid hasn't tested any other charge. The valence-band top is the perfect cell's highest level, moved by r²SCAN's step from its k-point to the true top, and the gap of 1.8 eV is HSE06's by our DFT code. These values leave out spin–orbit coupling, which narrows the ground state's gap by 0.26 eV.", "As the Fermi level rises through the gap, the defect's charge goes from +1 to 0. (+1/0) is shallow: no deeper state of its electron was found, and a hydrogen-like model with a calculated band mass of 0.17 free-electron masses binds it by roughly 0.032 eV. No negative state was found to be stable in the gap (though the crossing (+1/−1) lies only 0.01 eV inside the conduction band).", "Counting from the valence-band top, the study from r²SCAN+rVV10's energies, in the same gap, has (+1/−1) at 1.72 eV.", "At a charge of +1, it has 1 Se at 2.82 Å and 3 Te at 2.97 Å, where Cd had 1 Se at 2.65 Å and 3 Te at 2.78 Å.", "At a charge of −3 at least one starting structure didn't settle, or rearranged the whole cell, and is left out. The 4f electrons of Nd are held in the core, so any band edge, level or trapping that they would bring is left out."]}, "run_times": {"this_property": ["Our DFT code, r²SCAN single point, 2 runs (4 atoms): 7 s (108 k-points) and 10 s (338 k-points) on 4 vCPUs (AMD EPYC).", "Our DFT code, r²SCAN single point with band energies, 2 runs (4 atoms, 108 k-points): 6 s (bands at 3 k-points) and 11 s (bands at 68 k-points) on 4 vCPUs (AMD EPYC).", "Our DFT code, HSE06 single point (4 atoms, 108 k-points): 18 s on 16 vCPUs (AMD EPYC).", "Our DFT code, r²SCAN single point with band energies (4 atoms, 196 k-points, bands at 4 k-points): 11 s on 4 vCPUs (Intel Xeon Platinum 8124M).", "Our DFT code, r²SCAN DFPT Γ-point phonons, permittivity and Born charges with their ground state (4 atoms, 108 k-points, 256-point k-mesh for the density and further k-points of its own for the field's response): 78 s on 4 vCPUs (Intel Xeon 6975P-C).", "pydefect, finite-size charge corrections, 23 runs: 2 to 3 s each on 4 vCPUs, summing to 51 s.", "Its runs, timed or not, include those on the perfect crystal, and the semilocal search for the defect's structures."]}}